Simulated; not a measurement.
{"formula": "ZnNiO(AsO4)", "space_group": "Pnma", "property": "orbital make-up of the electronic states", "method": {"name": "r²SCAN+U (U = 2.4 eV on Ni), with Löwdin's projections of the states", "program": "our DFT code", "known_error": "In our tests on eleven compounds of Cr to Ni, VASP's U, which acts on other orbitals than our DFT code's, gave the d states 1 to 9 points more of the valence edge, in one made the lowest empty state another band's, and moved the d states' centre up by up to 0.4 eV and the anion's p down by up to 0.6 in the five where those were compared, while another choice of orbitals often changes a share by 10 to 60% of itself."}, "notes": ["Our DFT code projects the states on free atoms' orbitals, made orthogonal by Löwdin's method, and our own script averages over energy, so counts and shares are approximate.", "A shell's centre is the mean energy of the middle 80% of its filled states, over all its element's atoms, and its marks are the means around their 10% and 90% points. Its count includes its share of the bonds, so a formally empty shell has one too.", "What a shell has below the lowest energy that is counted, as in the 2s bands of N, O and F, is left out, so its count can be short.", "In our tests against measurement (in arXiv:1505.05245 and arXiv:2007.11150), r²SCAN put the d states of Zn and Cd 1.6 to 3.2 eV too high.", "Energies are from the valence-band top, and states are counted down to −12 eV, or −17 for Zn 3d and As 4s. A shell may have gaps between its marks, so its centre is a mean and needn't be a level. Weight in a distant band can pull a mark far out, and the centre too.", "The U lowers the filled states of the shell that it acts on and raises the empty ones, so these figures depend on its size.", "The shares of the highest filled and the lowest empty state are means over any states that are degenerate with them. Those within 0.3 eV can differ, since a flatter band nearby can outweigh that state.", "The rest of the states lies in shells that aren't named, such as most elements' outer s, or in no orbital, as between the atoms. Most metals' empty p shells aren't projected on, so their neighbours' counts and shares take in part of that weight.", "The remaining notes are on the crystal's structure and ground state.", "In our tests on oxides, the gap in r²SCAN with a U missed measured ones by 0.5 eV on average, and was about as often too wide as too narrow.", "r²SCAN+U can choose the wrong magnetic order, or give one to a crystal that really has none."], "caution": "The crystal's structure or ground state is in some doubt; see the notes after the results.", "structure": {"cell": {"a": 7.805, "b": 5.953, "c": 8.079}, "sites": [["Zn", "4c", 0.0081, 0.25, 0.3103], ["Ni", "4a", 0, 0, 0], ["As", "4c", 0.3446, 0.25, 0.8202], ["O", "4c", 0.0031, 0.25, 0.5406], ["O", "4c", 0.1476, 0.25, 0.9059], ["O", "4c", 0.3925, 0.25, 0.4047], ["O", "8d", 0.1413, 0.5119, 0.2042]], "relaxed_in": "r²SCAN+U (U = 2.4 eV on Ni)", "starting_structure": "a calculated one from the Alexandria database"}, "values": {"filled_shells": {"Zn 3d": {"electrons_per_atom": 9.9, "centre_eV": -4.63, "lower_mark_eV": -5.8, "upper_mark_eV": -2.6}, "Ni 3d": {"electrons_per_atom": 8.0, "centre_eV": -3.36, "lower_mark_eV": -5.7, "upper_mark_eV": -1.3}, "As 4s": {"electrons_per_atom": 0.5, "centre_eV": -9.42, "lower_mark_eV": -9.7, "upper_mark_eV": -6.2}, "As 4p": {"electrons_per_atom": 1.2, "centre_eV": -5.51, "lower_mark_eV": -6.8, "upper_mark_eV": -2.6}, "O 2p": {"electrons_per_atom": 5.0, "centre_eV": -3.19, "lower_mark_eV": -6.7, "upper_mark_eV": -0.9}}, "shares_within_0.3_eV_of_the_valence_band_top_percent": {"O 2p": 74, "Ni 3d": 16, "Zn 3d": 6, "the rest": 3}, "shares_within_0.3_eV_of_the_conduction_band_bottom_percent": {"O 2p": 53, "Ni 3d": 37, "As 4p": 2, "As 4s": 1, "the rest": 7}, "shares_of_the_highest_filled_state_percent": {"O 2p": 73, "Ni 3d": 25, "the rest": 1}, "shares_of_the_lowest_empty_state_percent": {"O 2p": 48, "Ni 3d": 40, "As 4p": 2, "As 4s": 1, "the rest": 8}, "other_spins_edge_below_the_valence_band_top_eV": 0.24, "other_spins_edge_above_the_conduction_band_bottom_eV": 1.98, "top_and_bottom_have_opposite_spins": false}, "ground_state": {"method": "r²SCAN+U", "program": "our DFT code", "energy_above_hull_meV_per_atom": 77, "magnetic_order": "ferromagnetic"}, "notes_on_the_results": {"notes": ["The remaining notes are on the crystal's structure and ground state.", "The gap depends on the magnetic order: on the k-points of the final runs in r²SCAN+U, an order with opposed spins at +2.1 meV per Ni has a gap about 0.5 eV wider than the given order's.", "The electrons with a U may settle in several states, and this is the lowest that a search found in this cell."]}, "run_times": {"this_property": ["Our DFT code, r²SCAN+U single point with density of states (32 atoms, 80 k-points, 490-point k-mesh for the density of states, spin-polarised): 2.5 min on 16 vCPUs (AMD EPYC)."]}}